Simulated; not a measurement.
{"formula": "K4LiNp3O12", "space_group": "I4/mmm", "property": "orbital make-up of the electronic states", "method": {"name": "r²SCAN+U (U = 1 eV on Np), with Löwdin's projections of the states", "program": "dft", "known_error": "We haven't tested it with a U on an f shell, and without a U another choice of orbitals often changes a share by 10 to 60% of itself, and typically moves a centre by 0.1 eV, or by 0.3 for an early metal's d and 0.7 for a metal's p."}, "notes": ["The DFT code projects the states on free atoms' orbitals, made orthogonal by Löwdin's method, and our own script averages over energy, so counts and shares are approximate.", "A shell's centre is the mean energy of the middle 80% of its filled states, over all its element's atoms, and its marks are the means around their 10% and 90% points. Its count includes its share of the bonds, so a formally empty shell has one too.", "What a shell has below the lowest energy that is counted, as in the 2s bands of N, O and F, is left out, so its count can be short.", "Energies are from the valence-band top, and states are counted down to −12 eV, or −17 for K 3p. A shell may have gaps between its marks, so its centre is a mean and needn't be a level. Weight in a distant band can pull a mark far out, and the centre too.", "The U lowers the filled states of the shell that it acts on and raises the empty ones, so these figures depend on its size.", "In reality the 5f states of Np are much changed by spin–orbit coupling and by correlation, which are left out, so their figures are only a rough guide.", "The shares of the highest filled and the lowest empty state are means over any states that are degenerate with them. Those within 0.3 eV can differ, since a flatter band nearby can outweigh that state.", "The rest of the states lies in shells that aren't named, such as most elements' outer s, or in no orbital, as between the atoms. Most metals' empty p shells aren't projected on, so their neighbours' counts and shares take in part of that weight.", "The d shell of Np is wide enough to take in part of the neighbours' states, so its weight in the filled states can be too high.", "The remaining notes are on the crystal's structure and ground state.", "The ground state's moments on neptunium are the spins alone, without the orbital moments that spin–orbit coupling brings. The real moments on neptunium, and their order, may be quite different, or they may vanish.", "With spin–orbit coupling a gap in r²SCAN+U is usually too narrow, so it needn't be nearer the real one than the gap without.", "r²SCAN+U can choose the wrong magnetic order, or give one to a crystal that really has none.", "With a U, an order of the f orbitals can distort a crystal far more than it really does."], "caution": "The crystal's structure or ground state is in some doubt; see the notes after the results.", "structure": {"cell": {"a": 8.508, "c": 8.501}, "sites": [["K", "8f", 0.25, 0.25, 0.25], ["Li", "2a", 0, 0, 0], ["Np", "2b", 0, 0, 0.5], ["Np", "4c", 0, 0.5, 0], ["O", "4d", 0, 0.5, 0.25], ["O", "4e", 0, 0, 0.2789], ["O", "8i", 0.2787, 0, 0], ["O", "8j", 0.2566, 0.5, 0]], "relaxed_in": "r²SCAN+U (U = 1 eV on Np)", "starting_structure": "a calculated one from the Alexandria database"}, "values": {"filled_shells": {"K 3p": {"electrons_per_atom": 6.0, "centre_eV": -11.74, "lower_mark_eV": -11.8, "upper_mark_eV": -11.7}, "Np 6d": {"electrons_per_atom": 1.7, "centre_eV": -3.21, "lower_mark_eV": -4.3, "upper_mark_eV": -1.9}, "Np 5f": {"electrons_per_atom": 3.6, "centre_eV": -1.56, "lower_mark_eV": -2.9, "upper_mark_eV": 0.0}, "O 2p": {"electrons_per_atom": 4.6, "centre_eV": -2.08, "lower_mark_eV": -3.6, "upper_mark_eV": -0.5}}, "shares_within_0.3_eV_of_the_valence_band_top_percent": {"O 2p": 52, "Np 5f": 42, "the rest": 5}, "shares_within_0.3_eV_of_the_conduction_band_bottom_percent": {"Np 5f": 100}, "shares_of_the_highest_filled_state_percent": {"Np 5f": 100}, "shares_of_the_lowest_empty_state_percent": {"Np 5f": 100}}, "ground_state": {"method": "r²SCAN+U", "program": "dft", "energy_above_hull_meV_per_atom": 10, "magnetic_order": "antiferromagnetic"}, "notes_on_the_results": {"notes": ["The highest energy at which K 3p holds most of the states is −11.62 eV, and the next band begins 7.25 eV above that.", "The remaining notes are on the crystal's structure and ground state.", "The crystal's relaxation began in space group Im-3m with 20 atoms in the primitive cell, and didn't keep that symmetry.", "The electrons with a U may settle in several states, and this is the lowest that a search found in this cell."]}, "run_times": {"this_property": ["r²SCAN+U single point with density of states (20 atoms, 4×4×4 k-mesh, 9×9×9 k-mesh for the density of states, spin-polarised): 1.9 min on 16 vCPUs (Intel Xeon)."]}}